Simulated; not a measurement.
{"formula": "K2CdSn", "space_group": "Cmcm", "property": "Mössbauer parameters", "of": {"nucleus": "119Sn"}, "method": {"name": "r²SCAN", "program": "dft", "known_error": "In our tests its isomer shifts missed 27 measured ones by 0.12 mm/s on average, and its splittings were typically a quarter off, and too large for tin(II)."}, "notes": ["The parameters are for atoms at rest. Velocities are for the γ ray of 23.87 keV. The splitting has the sign of eQVzz, for the excited level's tabulated quadrupole moment Q of −132 mb (Stone, IAEA, INDC(NDS)-0833, 2021).", "The isomer shift is against CaSnO₃ or SnO₂, from the density at the nucleus by a straight line that is fitted to the measured shifts of 27 sites. How well it ranks similar crystals hasn't been tested.", "Spin–orbit coupling is left out, which can move the gradients at and beside Sn. In our tests it moved some heavy elements' by next to nothing, and Bi's in Bi₂Se₃ by over half."], "caution": "The crystal's structure or ground state is in some doubt; see the notes after the results.", "values": {"sites": {"Sn": {"isomer_shift_mm_per_s": 2.07, "quadrupole_splitting_mm_per_s": 0.45, "Vzz_1e21_V_per_m2": -4.95, "asymmetry": 0.77, "Vzz_axis": "along a"}}}, "structure": {"cell": {"a": 10.929, "b": 8.58, "c": 6.457}, "sites": [["K", "8g", 0.172, 0.3567, 0.25], ["Cd", "4a", 0, 0, 0], ["Sn", "4c", 0, 0.7364, 0.25]], "relaxed_in": "r²SCAN", "starting_structure": "a calculated one from the Alexandria database"}, "ground_state": {"method": "r²SCAN", "program": "dft", "energy_above_hull_meV_per_atom": 0, "magnetic_order": "none"}, "notes_on_the_results": {"notes": ["By Löwdin's projections, Sn's valence shell holds 1.73 s and 3.96 p electrons, of which the p orbital along the axis of Vzz holds 1.41 electrons, and the two across it 1.27 each on average. These counts move charge from anions to cations, so they compare only between sites with like neighbours, and to about 0.03 electron. In our tests an imbalance of under 0.2 electron followed the gradient poorly. In a few test crystals an s electron was worth about +3.6 mm/s of shift, and a p electron −0.4.", "The remaining notes are on the crystal's structure and ground state.", "Learned potentials relaxed some other structures of this formula and put them higher, and DFT didn't calculate them, so one may still be lower.", "In r²SCAN, a gap as narrow as this crystal's is often half the real one, or less."]}, "run_times": {"this_property": ["r²SCAN single point with electric field gradients (8 atoms, 144 k-points): 18 s on 4 vCPUs (Intel Xeon).", "r²SCAN single point (8 atoms, 144 k-points): 24 s on 4 vCPUs (Intel Xeon).", "Together these used 2.8 vCPU-minutes."]}}